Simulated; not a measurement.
{"material": "β-Al₀.₂₅Ga₁.₇₅O₃/β-In₀.₂₅Ga₁.₇₅O₃ on β-Al₀.₂₅Ga₁.₇₅O₃(010)", "family": "junctions of β-Ga₂O₃'s alloys", "design": {"substrate": "beta-Al0.25Ga1.75O3", "face": "010", "first": "beta-Al0.25Ga1.75O3", "second": "beta-In0.25Ga1.75O3"}, "junction": "β-Al₀.₂₅Ga₁.₇₅O₃/β-In₀.₂₅Ga₁.₇₅O₃ on β-Al₀.₂₅Ga₁.₇₅O₃(010)", "structure": "β-gallia", "substrate": "β-Al₀.₂₅Ga₁.₇₅O₃", "face": "(010)", "method": {"program": "dft", "version": "0.2.0 for most permittivities and relaxations of superlattices", "settings": "PAW at 520 eV. Each layer is relaxed in r²SCAN as a strained bulk crystal. Its band edges are those of a dielectric-dependent hybrid, which is PBE0 with its share of exact exchange set once to the inverse of the layer's electronic permittivity in r²SCAN. r²SCAN adds the shifts from a finer k-mesh and from spin–orbit coupling. The potentials at the atoms of an r²SCAN superlattice line up the two layers, whose middles are held while the interfaces relax, and the barriers are the mean of its two interfaces'."}, "check_against_measurements": {"summary": "The barrier for electrons was compared with 10 measured junctions of β-(Al,Ga)₂O₃ on β-Ga₂O₃ (Bhuiyan et al., 2020, 2021 and 2023; Wakabayashi et al., 2018), each a valence offset from photoemission plus measured gaps, with up to 52% Al, which was rounded to eighths. Its mean error was 0.07 eV in a value and 0.12 eV in a change between two junctions, but nine of the ten come from one laboratory and are uncertain by 0.15 to 0.2 eV, and four are on (100), which isn't offered here since its calculated value depends by up to 0.2 eV on where the alloy's cell is cut. The barrier for holes, on which the type of alignment rests, failed its check, and the face's effect, alloys with In or more Al, other substrates and the gaps are unchecked.", "properties": {"barrier for electrons": {"bar": "met", "least_change_taken_as_resolved": "0.2 eV"}}, "failed": {"barrier for holes": "an error in a change of 0.133 eV, against a bar of 0.06 and 0.125 for predicting no change"}}, "warnings": "An alloy is one small ordered cell, the interfaces are undoped, and the atoms don't vibrate. Whether a layer could be grown, or would relax its strain, separate or take another structure, is untested.", "definitions": "The barrier for electrons is the second layer's conduction edge less the first's, and that for holes is the first's valence edge less the second's. Of the four methods, the last is the result, and the only one that the check against measurements speaks of. The substrate only sets the lattice in the plane. Strain is positive under tension, against a lattice that in an alloy is interpolated linearly between calculated ones.", "barriers_from_the_first_layer_into_the_second_eV": {"r²SCAN": {"electrons": -0.442, "holes": 0.116}, "HSE06": {"electrons": -0.442, "holes": 0.11}, "dielectric-dependent hybrid": {"electrons": -0.481, "holes": 0.047}, "that hybrid with spin–orbit coupling": {"electrons": -0.481, "holes": 0.048}}, "calculated_alignment": "between straddling and staggered, as one barrier is under 0.1 eV", "layers": [{"material": "β-Al₀.₂₅Ga₁.₇₅O₃", "is_an_ordered_model_of_an_alloy": true, "strains_along_the_cell_vectors_in_the_plane_percent": [0.0, 0.0], "principal_strains_in_the_plane_percent": [0.0, 0.0], "strain_along_the_growth_percent": -0.18, "mean_bonds_A": {"Al–O": 1.942, "Ga–O": 1.993, "Ga–O in tetrahedra": 1.843}, "electronic_permittivity_r2scan": 3.66, "share_of_exact_exchange": 0.273, "orbitals_of_the_edges_r2scan": {"valence": {"O 2p": 0.985, "Ga 4p": 0.005, "Ga 3d": 0.006}, "conduction": {"O 2s": 0.314, "O 2p": 0.026, "Al 3s": 0.039, "Ga 4s": 0.607, "Ga 4p": 0.013}}, "gap_eV": {"r²SCAN": 3.211, "HSE06": 4.351, "dielectric-dependent hybrid": 5.309, "that hybrid with spin–orbit coupling": 5.31}, "structure_before_relaxing_A": {"symbols": ["O", "O", "O", "O", "O", "O", "O", "O", "O", "O", "O", "O", "Al", "Ga", "Ga", "Ga", "Ga", "Ga", "Ga", "Ga"], "cell": [[5.785, 0.0, 0.0], [-2.9179, 11.843862, 0.0], [0.0, 0.0, 3.023]], "positions": [[0.154896, 1.954237, 0.0], [2.752158, 2.048988, 0.0], [0.039466, 5.874555, 0.0], [2.827633, 5.969306, 0.0], [0.114941, 9.794874, 0.0], [2.712203, 9.889625, 0.0], [4.286583, 0.047375, 1.5115], [1.573892, 3.872943, 1.5115], [4.171153, 3.967694, 1.5115], [-1.304054, 7.876168, 1.5115], [1.293208, 7.970919, 1.5115], [-1.419484, 11.796486, 1.5115], [2.976424, 4.026913, 0.0], [-0.109324, 7.816949, 0.0], [1.349626, 1.895018, 1.5115], [1.517474, 9.948844, 1.5115], [4.336464, 1.065948, 0.0], [-1.469364, 10.777914, 0.0], [-0.010414, 4.855983, 1.5115], [2.877514, 6.987878, 1.5115]]}, "structure_after_relaxing_A": {"symbols": ["O", "O", "O", "O", "O", "O", "O", "O", "O", "O", "O", "O", "Al", "Ga", "Ga", "Ga", "Ga", "Ga", "Ga", "Ga"], "cell": [[5.785, 0.0, 0.0], [-2.9179, 11.843862, 0.0], [0.0, 0.0, 3.017484]], "positions": [[0.157082, 1.990999, 0.0], [2.77587, 2.116999, 0.0], [0.026928, 5.853687, 0.0], [2.831387, 5.894978, 0.0], [0.114387, 9.785463, 0.0], [2.722528, 9.902598, 0.0], [4.29579, 0.057468, 1.508742], [1.608932, 3.893944, 1.508742], [4.114843, 3.992403, 1.508742], [-1.323788, 7.848258, 1.508742], [1.297678, 7.954128, 1.508742], [-1.413045, 11.827394, 1.508742], [2.962351, 4.040322, 0.0], [-0.109235, 7.778723, 0.0], [1.374997, 1.91109, 1.508742], [1.513877, 9.958215, 1.508742], [4.33982, 1.100389, 0.0], [-1.459147, 10.781283, 0.0], [-0.02691, 4.808947, 1.508742], [2.86665, 6.941329, 1.508742]]}}, {"material": "β-In₀.₂₅Ga₁.₇₅O₃", "is_an_ordered_model_of_an_alloy": true, "strains_along_the_cell_vectors_in_the_plane_percent": [-1.3, -1.91], "principal_strains_in_the_plane_percent": [-2.27, -1.16], "strain_along_the_growth_percent": 1.21, "mean_bonds_A": {"In–O": 2.128, "Ga–O": 2.0, "Ga–O in tetrahedra": 1.838}, "electronic_permittivity_r2scan": 3.79, "share_of_exact_exchange": 0.264, "orbitals_of_the_edges_r2scan": {"valence": {"O 2p": 0.984, "Ga 3d": 0.012}, "conduction": {"O 2s": 0.314, "O 2p": 0.018, "In 5s": 0.103, "Ga 4s": 0.558, "Ga 4p": 0.007}}, "gap_eV": {"r²SCAN": 2.885, "HSE06": 4.018, "dielectric-dependent hybrid": 4.876, "that hybrid with spin–orbit coupling": 4.877}, "structure_before_relaxing_A": {"symbols": ["O", "O", "O", "O", "O", "O", "O", "O", "O", "O", "O", "O", "In", "Ga", "Ga", "Ga", "Ga", "Ga", "Ga", "Ga"], "cell": [[5.785, 0.0, 0.0], [-2.9179, 11.843862, 0.0], [0.0, 0.0, 3.118154]], "positions": [[0.154896, 1.954237, 0.0], [2.752158, 2.048988, 0.0], [0.039466, 5.874555, 0.0], [2.827633, 5.969306, 0.0], [0.114941, 9.794874, 0.0], [2.712203, 9.889625, 0.0], [4.286583, 0.047375, 1.559077], [1.573892, 3.872943, 1.559077], [4.171153, 3.967694, 1.559077], [-1.304054, 7.876168, 1.559077], [1.293208, 7.970919, 1.559077], [-1.419484, 11.796486, 1.559077], [2.976424, 4.026913, 0.0], [-0.109324, 7.816949, 0.0], [1.349626, 1.895018, 1.559077], [1.517474, 9.948844, 1.559077], [4.336464, 1.065948, 0.0], [-1.469364, 10.777914, 0.0], [-0.010414, 4.855983, 1.559077], [2.877514, 6.987878, 1.559077]]}, "structure_after_relaxing_A": {"symbols": ["O", "O", "O", "O", "O", "O", "O", "O", "O", "O", "O", "O", "In", "Ga", "Ga", "Ga", "Ga", "Ga", "Ga", "Ga"], "cell": [[5.785, 0.0, 0.0], [-2.9179, 11.843862, 0.0], [0.0, 0.0, 3.123455]], "positions": [[0.121769, 1.844989, 0.0], [2.6844, 1.900552, 0.0], [0.074735, 5.931736, -0.0], [2.871721, 6.156727, -0.0], [0.122927, 9.817812, -0.0], [2.701955, 9.86175, 0.0], [4.283503, 0.01313, 1.561728], [1.489713, 3.813025, 1.561728], [4.337391, 3.925318, 1.561728], [-1.255208, 7.938015, 1.561728], [1.281624, 8.017938, 1.561728], [-1.468462, 11.725424, 1.561728], [2.978396, 4.04848, -0.0], [-0.089058, 7.858997, -0.0], [1.27722, 1.795801, 1.561728], [1.513115, 9.967298, 1.561728], [4.29308, 0.989356, 0.0], [-1.482839, 10.751671, 0.0], [0.03353, 4.946246, 1.561728], [2.901487, 7.134353, 1.561728]]}}], "superlattice": {"thicknesses_A": {"β-Al₀.₂₅Ga₁.₇₅O₃": 10.6, "β-In₀.₂₅Ga₁.₇₅O₃": 10.9}, "atoms_held": [2, 5, 9, 12, 16, 19, 22, 25, 29, 32, 36, 39, 44, 47, 50, 53, 58, 61, 64, 67, 71, 74, 78, 81, 85, 88, 93, 96, 100, 103, 107, 110, 113, 116, 121, 124, 127, 130, 135, 138], "structure_before_relaxing_A": {"symbols": ["O", "O", "O", "O", "O", "O", "O", "O", "O", "O", "O", "O", "O", "O", "O", "O", "O", "O", "O", "O", "O", "O", "O", "O", "O", "O", "O", "O", "O", "O", "O", "O", "O", "O", "O", "O", "O", "O", "O", "O", "O", "O", "Al", "Al", "Al", "Al", "Ga", "Ga", "Ga", "Ga", "Ga", "Ga", "Ga", "Ga", "Ga", "Ga", "Ga", "Ga", "Ga", "Ga", "Ga", "Ga", "Ga", "Ga", "Ga", "Ga", "Ga", "Ga", "Ga", "Ga", "O", "O", "O", "O", "O", "O", "O", "O", "O", "O", "O", "O", "O", "O", "O", "O", "O", "O", "O", "O", "O", "O", "O", "O", "O", "O", "O", "O", "O", "O", "O", "O", "O", "O", "O", "O", "O", "O", "O", "O", "O", "O", "In", "In", "In", "Ga", "Ga", "Ga", "Ga", "Ga", "Ga", "Ga", "Ga", "Ga", "Ga", "Ga", "Ga", "Ga", "Ga", "Ga", "Ga", "Ga", "Ga", "Ga", "Ga", "Ga", "Ga", "Ga", "Ga", "Ga"], "cell": [[5.785, 0.0, 0.0], [-2.9179, 11.843862, 0.0], [0.0, 0.0, 21.493286]], "positions": [[0.157082, 1.990999, 0.0], [0.157082, 1.990999, 3.017484], [0.157082, 1.990999, 6.034968], [0.157082, 1.990999, 9.052452], [2.77587, 2.116999, 3.017484], [2.77587, 2.116999, 6.034968], [2.77587, 2.116999, 9.052452], [0.026928, 5.853687, 0.0], [0.026928, 5.853687, 3.017484], [0.026928, 5.853687, 6.034968], [0.026928, 5.853687, 9.052452], [2.831387, 5.894978, 3.017484], [2.831387, 5.894978, 6.034968], [2.831387, 5.894978, 9.052452], [0.114387, 9.785463, 0.0], [0.114387, 9.785463, 3.017484], [0.114387, 9.785463, 6.034968], [0.114387, 9.785463, 9.052452], [2.722528, 9.902598, 3.017484], [2.722528, 9.902598, 6.034968], [2.722528, 9.902598, 9.052452], [4.29579, 0.057468, 1.508742], [4.29579, 0.057468, 4.526226], [4.29579, 0.057468, 7.54371], [1.608932, 3.893944, 1.508742], [1.608932, 3.893944, 4.526226], [1.608932, 3.893944, 7.54371], [1.608932, 3.893944, 10.561194], [4.114843, 3.992403, 1.508742], [4.114843, 3.992403, 4.526226], [4.114843, 3.992403, 7.54371], [-1.323788, 7.848258, 1.508742], [-1.323788, 7.848258, 4.526226], [-1.323788, 7.848258, 7.54371], [-1.323788, 7.848258, 10.561194], [1.297678, 7.954128, 1.508742], [1.297678, 7.954128, 4.526226], [1.297678, 7.954128, 7.54371], [-1.413045, 11.827394, 1.508742], [-1.413045, 11.827394, 4.526226], [-1.413045, 11.827394, 7.54371], [-1.413045, 11.827394, 10.561194], [2.962351, 4.040322, 0.0], [2.962351, 4.040322, 3.017484], [2.962351, 4.040322, 6.034968], [2.962351, 4.040322, 9.052452], [-0.109235, 7.778723, 3.017484], [-0.109235, 7.778723, 6.034968], [-0.109235, 7.778723, 9.052452], [1.374997, 1.91109, 1.508742], [1.374997, 1.91109, 4.526226], [1.374997, 1.91109, 7.54371], [1.513877, 9.958215, 1.508742], [1.513877, 9.958215, 4.526226], [1.513877, 9.958215, 7.54371], [1.513877, 9.958215, 10.561194], [4.33982, 1.100389, 0.0], [4.33982, 1.100389, 3.017484], [4.33982, 1.100389, 6.034968], [4.33982, 1.100389, 9.052452], [-1.459147, 10.781283, 3.017484], [-1.459147, 10.781283, 6.034968], [-1.459147, 10.781283, 9.052452], [-0.02691, 4.808947, 1.508742], [-0.02691, 4.808947, 4.526226], [-0.02691, 4.808947, 7.54371], [2.86665, 6.941329, 1.508742], [2.86665, 6.941329, 4.526226], [2.86665, 6.941329, 7.54371], [2.86665, 6.941329, 10.561194], [0.121769, 1.844989, 12.122921], [0.121769, 1.844989, 15.246376], [0.121769, 1.844989, 18.369831], [2.6844, 1.900552, 12.122921], [2.6844, 1.900552, 15.246376], [2.6844, 1.900552, 18.369831], [2.6844, 1.900552, -0.0], [0.074735, 5.931736, 12.122921], [0.074735, 5.931736, 15.246376], [0.074735, 5.931736, 18.369831], [2.871721, 6.156727, 12.122921], [2.871721, 6.156727, 15.246376], [2.871721, 6.156727, 18.369831], [2.871721, 6.156727, -0.0], [0.122927, 9.817812, 12.122921], [0.122927, 9.817812, 15.246376], [0.122927, 9.817812, 18.369831], [2.701955, 9.86175, 12.122921], [2.701955, 9.86175, 15.246376], [2.701955, 9.86175, 18.369831], [2.701955, 9.86175, -0.0], [4.283503, 0.01313, 10.561194], [4.283503, 0.01313, 13.684649], [4.283503, 0.01313, 16.808104], [4.283503, 0.01313, 19.931559], [1.489713, 3.813025, 13.684649], [1.489713, 3.813025, 16.808104], [1.489713, 3.813025, 19.931559], [4.337391, 3.925318, 10.561194], [4.337391, 3.925318, 13.684649], [4.337391, 3.925318, 16.808104], [4.337391, 3.925318, 19.931559], [-1.255208, 7.938015, 13.684649], [-1.255208, 7.938015, 16.808104], [-1.255208, 7.938015, 19.931559], [1.281624, 8.017938, 10.561194], [1.281624, 8.017938, 13.684649], [1.281624, 8.017938, 16.808104], [1.281624, 8.017938, 19.931559], [-1.468462, 11.725424, 13.684649], [-1.468462, 11.725424, 16.808104], [-1.468462, 11.725424, 19.931559], [2.978396, 4.04848, 12.122921], [2.978396, 4.04848, 15.246376], [2.978396, 4.04848, 18.369831], [-0.089058, 7.858997, 12.122921], [-0.089058, 7.858997, 15.246376], [-0.089058, 7.858997, 18.369831], [-0.089058, 7.858997, -0.0], [1.27722, 1.795801, 10.561194], [1.27722, 1.795801, 13.684649], [1.27722, 1.795801, 16.808104], [1.27722, 1.795801, 19.931559], [1.513115, 9.967298, 13.684649], [1.513115, 9.967298, 16.808104], [1.513115, 9.967298, 19.931559], [4.29308, 0.989356, 12.122921], [4.29308, 0.989356, 15.246376], [4.29308, 0.989356, 18.369831], [-1.482839, 10.751671, 12.122921], [-1.482839, 10.751671, 15.246376], [-1.482839, 10.751671, 18.369831], [-1.482839, 10.751671, -0.0], [0.03353, 4.946246, 10.561194], [0.03353, 4.946246, 13.684649], [0.03353, 4.946246, 16.808104], [0.03353, 4.946246, 19.931559], [2.901487, 7.134353, 13.684649], [2.901487, 7.134353, 16.808104], [2.901487, 7.134353, 19.931559]]}, "structure_after_relaxing_A": {"symbols": ["O", "O", "O", "O", "O", "O", "O", "O", "O", "O", "O", "O", "O", "O", "O", "O", "O", "O", "O", "O", "O", "O", "O", "O", "O", "O", "O", "O", "O", "O", "O", "O", "O", "O", "O", "O", "O", "O", "O", "O", "O", "O", "Al", "Al", "Al", "Al", "Ga", "Ga", "Ga", "Ga", "Ga", "Ga", "Ga", "Ga", "Ga", "Ga", "Ga", "Ga", "Ga", "Ga", "Ga", "Ga", "Ga", "Ga", "Ga", "Ga", "Ga", "Ga", "Ga", "Ga", "O", "O", "O", "O", "O", "O", "O", "O", "O", "O", "O", "O", "O", "O", "O", "O", "O", "O", "O", "O", "O", "O", "O", "O", "O", "O", "O", "O", "O", "O", "O", "O", "O", "O", "O", "O", "O", "O", "O", "O", "O", "O", "In", "In", "In", "Ga", "Ga", "Ga", "Ga", "Ga", "Ga", "Ga", "Ga", "Ga", "Ga", "Ga", "Ga", "Ga", "Ga", "Ga", "Ga", "Ga", "Ga", "Ga", "Ga", "Ga", "Ga", "Ga", "Ga", "Ga"], "cell": [[5.785, 0.0, 0.0], [-2.9179, 11.843862, 0.0], [0.0, 0.0, 21.493286]], "positions": [[0.160426, 1.912784, -0.03208], [0.162216, 1.97589, 3.002437], [0.157082, 1.990999, 6.034968], [0.16019, 1.920339, 9.058236], [2.776472, 2.115174, 3.00564], [2.77587, 2.116999, 6.034968], [2.767451, 2.092062, 9.049172], [0.049974, 5.902193, -0.005692], [0.027065, 5.856943, 3.014017], [0.026928, 5.853687, 6.034968], [0.053113, 5.904984, 9.033717], [2.825485, 5.901109, 3.00591], [2.831387, 5.894978, 6.034968], [2.837738, 5.918248, 9.085708], [0.112109, 9.791909, -0.027757], [0.112498, 9.783186, 3.011079], [0.114387, 9.785463, 6.034968], [0.11528, 9.794932, 9.054789], [2.717892, 9.909289, 3.007528], [2.722528, 9.902598, 6.034968], [2.714345, 9.884169, 9.072588], [4.28999, 0.049568, 1.487366], [4.29579, 0.057468, 4.526226], [4.29418, 0.052164, 7.543745], [1.60073, 3.892722, 1.494037], [1.608932, 3.893944, 4.526226], [1.606607, 3.893726, 7.540365], [1.559682, 3.853739, 10.447314], [4.110787, 4.012518, 1.522553], [4.114843, 3.992403, 4.526226], [4.116543, 4.003985, 7.51656], [-1.32796, 7.851526, 1.491241], [-1.323788, 7.848258, 4.526226], [-1.328437, 7.856483, 7.544091], [-1.293961, 7.888946, 10.584492], [1.298893, 7.963203, 1.492672], [1.297678, 7.954128, 4.526226], [1.300286, 7.961745, 7.541754], [-1.414003, 11.805728, 1.483354], [-1.413045, 11.827394, 4.526226], [-1.415031, 11.809212, 7.552884], [-1.439817, 11.773909, 10.600826], [2.955428, 4.033617, 0.035174], [2.961591, 4.041062, 3.024285], [2.962351, 4.040322, 6.034968], [2.955925, 4.032556, 8.993765], [-0.112866, 7.784124, 3.009382], [-0.109235, 7.778723, 6.034968], [-0.106663, 7.815172, 9.050632], [1.371453, 1.890454, 1.482671], [1.374997, 1.91109, 4.526226], [1.372057, 1.889542, 7.552184], [1.517015, 9.958283, 1.4874], [1.513877, 9.958215, 4.526226], [1.516038, 9.961065, 7.547022], [1.512131, 9.959785, 10.597804], [4.32083, 1.073608, -0.041727], [4.339263, 1.089709, 3.003273], [4.33982, 1.100389, 6.034968], [4.323443, 1.077664, 9.068608], [-1.459589, 10.782278, 3.008916], [-1.459147, 10.781283, 6.034968], [-1.470414, 10.767416, 9.068162], [-0.029422, 4.829031, 1.492788], [-0.02691, 4.808947, 4.526226], [-0.026391, 4.821682, 7.547971], [2.862943, 6.939054, 1.484432], [2.86665, 6.941329, 4.526226], [2.865149, 6.942234, 7.550174], [2.879758, 7.030676, 10.566295], [0.125325, 1.909245, 12.126068], [0.121769, 1.844989, 15.246376], [0.122031, 1.896557, 18.378652], [2.701322, 1.919114, 12.131056], [2.6844, 1.900552, 15.246376], [2.697682, 1.9158, 18.367913], [2.767398, 2.094777, -0.022376], [0.036112, 5.872626, 12.103312], [0.074735, 5.931736, 15.246376], [0.034907, 5.876425, 18.403139], [2.846222, 6.13047, 12.162137], [2.871721, 6.156727, 15.246376], [2.846212, 6.129576, 18.341558], [2.833315, 5.919428, -0.057706], [0.118824, 9.801827, 12.12221], [0.122927, 9.817812, 15.246376], [0.116643, 9.799745, 18.386122], [2.706416, 9.878792, 12.142458], [2.701955, 9.86175, 15.246376], [2.699764, 9.884569, 18.365573], [2.711498, 9.888647, -0.045144], [4.2901, 0.031936, 10.584359], [4.286893, 0.014064, 13.686596], [4.283503, 0.01313, 16.808104], [4.283923, 0.031059, 19.929792], [1.506343, 3.815697, 13.669234], [1.489713, 3.813025, 16.808104], [1.554797, 3.85164, 20.056391], [4.222422, 3.963126, 10.366417], [4.333173, 3.913742, 13.668898], [4.337391, 3.925318, 16.808104], [4.212039, 3.971645, 20.137941], [-1.253109, 7.929975, 13.684096], [-1.255208, 7.938015, 16.808104], [-1.294949, 7.882574, 19.927944], [1.286997, 7.98396, 10.584768], [1.276413, 8.011432, 13.683147], [1.281624, 8.017938, 16.808104], [1.286818, 7.982556, 19.927905], [-1.465026, 11.741477, 13.692349], [-1.468462, 11.725424, 16.808104], [-1.440935, 11.772695, 19.913826], [3.006699, 4.05056, 12.06972], [2.978396, 4.04848, 15.246376], [3.002547, 4.045222, 18.420178], [-0.097782, 7.819589, 12.119331], [-0.089058, 7.858997, 15.246376], [-0.100967, 7.82344, 18.38568], [-0.110778, 7.813653, -0.022714], [1.329983, 1.850848, 10.59039], [1.286697, 1.81709, 13.692914], [1.27722, 1.795801, 16.808104], [1.324155, 1.851847, 19.922985], [1.509874, 9.961752, 13.686751], [1.513115, 9.967298, 16.808104], [1.511194, 9.956843, 19.917977], [4.316475, 1.004846, 12.139245], [4.29308, 0.989356, 15.246376], [4.310875, 0.993916, 18.366835], [-1.473378, 10.759998, 12.138839], [-1.482839, 10.751671, 15.246376], [-1.475861, 10.757164, 18.373404], [-1.471369, 10.771347, -0.038914], [0.007139, 4.870263, 10.539636], [0.037262, 4.92908, 13.68873], [0.03353, 4.946246, 16.808104], [0.002512, 4.873471, 19.973924], [2.899944, 7.133735, 13.694079], [2.901487, 7.134353, 16.808104], [2.877729, 7.022682, 19.946158]]}}, "run_times": ["r²SCAN relaxation of a strained layer in the DFT code, 2 runs (20 atoms): 40 to 49 s each on 16 vCPUs (AMD EPYC).", "r²SCAN bands and permittivity of a strained layer in the DFT code, 2 runs (20 atoms): 200 to 226 s each on 16 vCPUs (Intel Xeon).", "r²SCAN, HSE06, dielectric-dependent hybrid and spin–orbit levels of a strained layer in the DFT code, 2 runs (20 atoms): 144 to 181 s each on 16 vCPUs (AMD EPYC, Intel Xeon).", "r²SCAN relaxation of the superlattice (140 atoms): 229 s on 16 vCPUs (Intel Xeon)."]}